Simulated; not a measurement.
{"formula": "YZn5", "space_group": "P6/mmm", "property": "shifts of the vibrations at Γ with pressure", "method": {"name": "harmonic modes at Γ, from force constants by perturbation theory in r²SCAN, in cells with 2% less and more volume, with the shape and atoms relaxed", "program": "The DFT code, with our own scripts for the modes and their slopes", "known_error": "In our only test on a metal, Sb, the slope was nearly twice the measured one, while in 14 insulators without moments, half of 62 measured slopes, all under 10 cm⁻¹ per GPa, were met within 0.4."}, "notes": ["A Grüneisen parameter is −d ln ν/d ln V, and a slope is that times the frequency over the bulk modulus, both at zero pressure and 0 K.", "In our tests, two codes' Grüneisen parameters differed by up to 0.15 for lines above 170 cm⁻¹, and mostly by up to 0.4 for those from 90 to 150, and none under 90 was compared. For a line near 90 cm⁻¹ that pressure softens fast, they were −5.9 and −4.4.", "In our tests on 20 non-magnetic metals in r²SCAN, 1.5 times the k-points along each axis changed the highest line's Grüneisen parameter by 3% or less in 18, and by 10 and 14% in the other two.", "The k-points can move a metal's low modes far: in our tests a denser mesh raised one by half in one metal, and made a large imaginary one real in another."], "caution": "Some of these results are doubtful; see the notes after them.", "values": {"highest_mode_slope_cm-1_per_GPa": 5.0, "highest_mode_gruneisen_parameter": 1.85, "least_gruneisen_parameter_of_modes_from_50_cm-1": 1.1, "modes": [{"frequency_cm-1": 77, "symmetry": "B1u", "allowed_in": "neither Raman nor infrared", "gruneisen_parameter": 1.1, "slope_cm-1_per_GPa": 0.9, "kinetic_energy_and_motion": "Zn 100%"}, {"frequency_cm-1": 104, "symmetry": "E1u", "allowed_in": "infrared", "gruneisen_parameter": 2.3, "slope_cm-1_per_GPa": 2.6, "kinetic_energy_and_motion": "Zn 92%"}, {"frequency_cm-1": 109, "symmetry": "A2u", "allowed_in": "infrared", "gruneisen_parameter": 1.7, "slope_cm-1_per_GPa": 2.0, "kinetic_energy_and_motion": "Y 78%, Zn 22%"}, {"frequency_cm-1": 145, "symmetry": "E2g", "allowed_in": "Raman", "gruneisen_parameter": 1.8, "slope_cm-1_per_GPa": 2.8, "kinetic_energy_and_motion": "Zn 100%"}, {"frequency_cm-1": 156, "symmetry": "E2u", "allowed_in": "neither Raman nor infrared", "gruneisen_parameter": 1.9, "slope_cm-1_per_GPa": 3.2, "kinetic_energy_and_motion": "Zn 100%"}, {"frequency_cm-1": 163, "symmetry": "E1u", "allowed_in": "infrared", "gruneisen_parameter": 1.9, "slope_cm-1_per_GPa": 3.4, "kinetic_energy_and_motion": "Y 54%, Zn 46%"}, {"frequency_cm-1": 180, "symmetry": "B1g", "allowed_in": "neither Raman nor infrared", "gruneisen_parameter": 1.94, "slope_cm-1_per_GPa": 3.8, "kinetic_energy_and_motion": "Zn 100%"}, {"frequency_cm-1": 190, "symmetry": "E1u", "allowed_in": "infrared", "gruneisen_parameter": 2.06, "slope_cm-1_per_GPa": 4.3, "kinetic_energy_and_motion": "Zn 83%, Y 17%"}, {"frequency_cm-1": 236, "symmetry": "B2u", "allowed_in": "neither Raman nor infrared", "gruneisen_parameter": 2.06, "slope_cm-1_per_GPa": 5.3, "kinetic_energy_and_motion": "Zn 100%"}, {"frequency_cm-1": 248, "symmetry": "A2u", "allowed_in": "infrared", "gruneisen_parameter": 1.85, "slope_cm-1_per_GPa": 5.0, "kinetic_energy_and_motion": "Zn 99%"}], "bulk_modulus_GPa": 91, "percent_change_of_axes_for_1_percent_of_volume": {"a": 0.36, "c": 0.29}}, "structure": {"cell": {"a": 5.274, "c": 4.122}, "sites": [["Y", "1a", 0, 0, 0], ["Zn", "2c", "1/3", "2/3", 0], ["Zn", "3g", 0.5, 0, 0.5]], "relaxed_in": "r²SCAN", "starting_structure": "a calculated one from the Materials Project"}, "ground_state": {"method": "r²SCAN", "program": "dft", "energy_above_hull_meV_per_atom": 0, "magnetic_order": "none"}, "notes_on_the_results": {"notes": ["If it's really a metal, free electrons largely hide the infrared lines.", "A separate calculation of its harmonic spectrum, by frozen waves, found no imaginary mode at its own wavevectors."]}, "run_times": {"this_property": ["r²SCAN relaxation in a fixed cell, 5 runs (6 atoms, 1,200 k-points, 1 step): 6 to 7 s each on 16 vCPUs (AMD EPYC), summing to 33 s.", "r²SCAN DFPT Γ-point phonons with their ground state, 3 runs (6 atoms, 1,200 k-points): 4.1 to 5.4 min each on 16 vCPUs (AMD EPYC), summing to 15 min.", "Together these used 4.1 vCPU-hours."]}}